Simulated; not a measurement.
{"material": "amorphous Ge₂₂Sb₂₀Te₄₈Se₁₀", "family": "selector and phase-change alloys", "design": {"base": "Te", "second": "Sb", "second_percent": 20, "third": "Ge", "third_percent": 22, "fourth": "Se", "fourth_percent": 10}, "nominal_atomic_percent": {"Ge": 22.0, "Sb": 20.0, "Se": 10.0, "Te": 48.0}, "method": "One cell of this glass, which learned potentials quenched from the melt and DFT then relaxed. One cell's values scatter about the glass's. The melts were cooled under a load, which was chosen to bring six trial glasses near their measured densities. So fast a quench leaves more disorder than a real glass has, and the composition may really crystallise or unmix. VASP then calculated the cells in r²SCAN+rVV10 at one k-point, without spin. A cell counts as relaxed if no force is over 0.15 eV/Å. A learned potential proposes how the ions follow a strain or a field, and directions in which it slides are pinned. That can leave one cell's modulus a fifth too high. The moduli are Voigt's averages, an upper bound. Neighbours are counted within 0.4 Å of the sum of their covalent radii but not across four-membered rings, and their means are over the atoms. The mean bond length averages each kind of bond's median. The formation energy is from the elements' crystals and molecules, whose runs had their own cutoff and k-meshes, with no correction. The electrons' responses are plain r²SCAN's. The spectrum is of independent electrons on a finer mesh, with the empty bands raised by HSE06's shift. Tauc's line is fitted where α is 100,000 to 400,000 per cm. The index is at 1550 nm, from that spectrum alone. The index leaves out the defects' absorption, below the Tauc gap or under 0.25 eV in r²SCAN. A nearly gapless cell's index can be a fifth from the others'.", "check_against_measurements": {"summary": "Against measurements on chalcogenide films and glasses, this method's mean error, and its root-mean-square error in a change, were: density 3% low and 4% (32 cases, and 1 with no value); Young's modulus 14% low and 20% (32 cases); index 7% high and 11% (18 cases); dielectric constant κ 4% high and 24% (8 cases, and 2 with no value); Tauc gap 22% low and 29% (27 cases). Over amorphous materials of all sorts, they were 1% high and 2% for 50 bond lengths, and 1% high and 13% for 53 coordination numbers. Between like materials the Tauc gap did no better than predicting no change. There were too few cases to judge dielectric constant κ. No formation energy or thermal conductivity was compared.", "properties": {"density": {"bar": "met", "least_change_taken_as_resolved": "10%"}, "Young's modulus": {"bar": "missed, with an error in a change of 20%, against a bar of 13% and 44% for predicting no change", "least_change_taken_as_resolved": "22%"}, "refractive index": {"bar": "missed, with an error in a change of 11%, against a bar of 3.5% and 22% for predicting no change", "least_change_taken_as_resolved": "13%"}, "mean bond length": {"bar": "missed, with an error in a change of 2.7% among films, against a bar of 2% and 22% for predicting no change", "least_change_taken_as_resolved": "4%"}, "mean coordination number": {"bar": "missed, with an error in a change of 13% (15% among films), against a bar of 10% and 69% for predicting no change", "least_change_taken_as_resolved": "17%"}}, "failed": {"Tauc gap, between like materials": "an error in a change of 29%, against a bar of 9% and 24% for predicting no change"}}, "atoms_in_the_cell": {"Ge": 22, "Sb": 20, "Se": 10, "Te": 48}, "density_g_per_cm3": 5.419, "youngs_modulus_gpa": 21.696, "mean_coordination": 2.76, "mean_bond_length_angstrom": 2.749, "formation_energy_ev_per_atom": -0.011, "static_dielectric_constant": 26.629, "refractive_index": 4.147, "tauc_gap_ev": 0.788, "bulk_modulus_gpa": 17.552, "shear_modulus_gpa": 8.383, "electronic_dielectric_constant": 14.39, "hse06_gap_between_levels_at_gamma_ev": 0.966, "failures": [], "structure_from_the_learned_potential": {"cubic_cell_side_angstrom": 14.734, "positions_angstrom": {"Ge": [[3.475, 0.582, 8.757], [5.475, 8.02, 11.451], [8.499, 3.855, 5.535], [12.938, 6.799, 9.861], [10.203, 4.136, 9.31], [6.698, 0.194, 5.828], [4.943, 7.378, 0.205], [14.037, 9.397, 0.682], [1.323, 14.526, 4.289], [11.359, 11.802, 14.303], [14.139, 5.406, 2.118], [9.447, 10.656, 3.088], [0.618, 9.238, 3.432], [0.056, 1.053, 11.396], [5.703, 5.427, 8.061], [11.867, 2.836, 1.247], [14.61, 9.849, 11.426], [11.943, 12.149, 3.512], [1.475, 11.942, 8.797], [2.199, 3.523, 10.694], [14.16, 12.478, 6.374], [1.437, 3.134, 3.296]], "Sb": [[4.5, 1.043, 2.255], [11.418, 7.384, 4.863], [3.219, 6.288, 5.019], [6.539, 11.551, 10.508], [8.618, 1.052, 0.452], [9.231, 6.785, 1.3], [12.441, 2.855, 8.558], [14.513, 4.22, 13.517], [9.064, 0.085, 4.483], [9.533, 8.08, 8.718], [4.329, 10.446, 2.421], [3.6, 2.378, 6.242], [6.873, 4.287, 13.261], [6.569, 9.569, 14.707], [2.008, 12.676, 0.086], [7.753, 11.382, 6.724], [4.623, 0.347, 12.654], [11.469, 13.998, 12.737], [7.345, 0.694, 9.344], [10.091, 0.195, 8.527]], "Se": [[4.563, 13.092, 14.723], [1.823, 12.491, 6.452], [9.182, 5.416, 7.567], [13.591, 1.987, 14.513], [1.038, 1.927, 5.625], [5.452, 2.252, 14.26], [2.117, 11.849, 2.575], [1.778, 2.0, 12.743], [10.211, 2.013, 5.913], [6.141, 13.39, 7.611]], "Te": [[12.645, 2.546, 11.404], [9.496, 3.639, 14.379], [13.362, 3.293, 3.448], [1.66, 4.904, 0.895], [4.687, 2.447, 10.366], [11.95, 9.392, 13.525], [7.162, 12.09, 4.053], [7.519, 1.996, 2.891], [3.124, 13.195, 10.403], [13.712, 12.749, 8.918], [9.015, 11.926, 0.714], [5.726, 8.087, 8.892], [7.824, 7.778, 12.782], [2.296, 8.934, 5.806], [10.279, 12.724, 6.705], [13.267, 10.324, 5.072], [7.516, 8.614, 2.643], [8.99, 10.294, 11.332], [4.7, 10.374, 12.289], [3.825, 6.441, 12.713], [14.2, 13.38, 12.235], [1.709, 9.487, 9.454], [3.145, 7.89, 2.093], [14.546, 6.758, 4.275], [1.561, 0.931, 1.771], [10.543, 12.639, 10.408], [13.441, 12.068, 1.231], [4.336, 14.406, 4.744], [0.952, 1.611, 9.02], [6.37, 5.355, 1.142], [12.625, 6.0, 0.125], [7.222, 13.849, 12.114], [4.669, 10.317, 5.191], [10.147, 5.235, 3.467], [9.031, 8.712, 5.939], [4.386, 3.554, 3.694], [1.506, 9.979, 13.754], [8.806, 2.604, 10.897], [0.147, 7.122, 11.531], [13.686, 5.25, 7.917], [5.985, 6.512, 5.586], [11.436, 8.631, 2.299], [6.619, 2.501, 7.126], [10.814, 5.922, 11.142], [2.971, 4.993, 7.649], [11.063, 0.299, 1.641], [13.256, 14.321, 4.711], [12.206, 9.016, 8.727]]}}, "structure_relaxed_by_dft": {"cubic_cell_side_angstrom": 14.97, "positions_angstrom": {"Ge": [[3.519, 0.569, 8.98], [5.584, 7.978, 11.495], [8.765, 3.616, 5.645], [12.795, 6.971, 10.04], [10.285, 4.003, 9.452], [6.927, 0.102, 5.786], [4.953, 7.422, 0.102], [14.175, 9.796, 0.725], [1.382, 14.624, 4.447], [11.622, 12.342, 14.679], [14.584, 5.649, 2.404], [9.474, 10.945, 2.866], [0.816, 9.37, 3.843], [0.144, 1.354, 11.719], [5.781, 5.286, 8.045], [12.126, 3.248, 1.314], [14.509, 10.173, 11.606], [12.2, 12.309, 3.735], [1.421, 12.161, 9.031], [2.441, 3.642, 10.96], [14.464, 12.682, 6.596], [1.433, 3.112, 3.53]], "Sb": [[4.512, 0.971, 2.307], [11.22, 6.943, 5.089], [3.347, 6.362, 5.062], [5.727, 11.856, 10.283], [9.006, 1.09, 0.411], [10.083, 7.226, 1.156], [12.657, 2.916, 8.82], [0.156, 4.505, 13.984], [9.402, 0.048, 4.482], [9.292, 8.186, 8.792], [4.428, 10.647, 2.23], [3.72, 2.208, 6.312], [6.928, 4.268, 13.544], [6.647, 9.551, 14.633], [1.945, 12.942, 0.025], [7.947, 11.495, 6.854], [4.733, 0.339, 12.787], [11.826, 14.548, 13.085], [7.536, 0.555, 9.517], [10.357, 14.795, 9.03]], "Se": [[4.509, 13.319, 14.761], [1.91, 12.708, 6.703], [9.254, 5.157, 7.622], [13.963, 2.374, 14.876], [1.129, 1.759, 5.784], [5.918, 1.973, 14.478], [2.24, 12.03, 2.483], [1.972, 2.187, 13.039], [10.468, 1.87, 6.033], [6.352, 13.507, 7.596]], "Te": [[13.044, 2.961, 11.674], [9.588, 3.818, 14.638], [13.593, 3.519, 3.61], [1.913, 4.898, 1.28], [4.846, 2.468, 10.467], [12.01, 9.858, 13.984], [7.363, 12.251, 3.981], [7.693, 1.755, 2.851], [2.929, 13.502, 10.787], [13.906, 13.047, 9.116], [9.198, 12.538, 0.639], [5.718, 7.9, 8.894], [7.911, 7.799, 12.787], [2.634, 9.055, 5.946], [10.449, 12.819, 6.956], [13.609, 10.504, 5.33], [7.863, 8.741, 2.225], [8.458, 10.736, 9.873], [4.546, 10.268, 12.275], [3.854, 6.482, 12.846], [14.497, 13.881, 12.406], [1.382, 9.673, 9.654], [3.169, 8.11, 1.943], [14.908, 6.921, 4.63], [1.55, 0.893, 1.974], [10.651, 12.887, 11.146], [13.664, 12.504, 1.411], [4.49, 14.508, 4.784], [1.062, 1.755, 9.298], [6.272, 5.402, 1.086], [13.355, 6.474, 0.254], [7.107, 13.798, 11.993], [4.982, 10.424, 4.968], [9.722, 5.35, 3.265], [9.155, 8.755, 5.978], [4.516, 3.444, 3.804], [1.298, 10.275, 13.895], [9.021, 2.413, 11.146], [14.686, 7.418, 11.756], [13.697, 5.401, 8.139], [6.113, 6.531, 5.647], [11.866, 8.606, 2.863], [6.822, 2.38, 7.151], [10.782, 5.833, 11.273], [3.014, 4.904, 7.568], [11.415, 0.697, 1.842], [13.526, 14.481, 4.914], [12.011, 9.189, 8.974]]}}, "run_times": ["melt and quench on a learned NEP in LAMMPS, and an anneal on PET-MAD-S 1.6, 6 runs (100 atoms): 1,093 to 1,481 s each on 4 vCPUs (AMD EPYC).", "r²SCAN+rVV10 relaxation in VASP, 6 runs (100 atoms): 338 to 1,793 s each on 16 vCPUs (AMD EPYC, Intel Xeon).", "r²SCAN response to a field in VASP, 3 runs (100 atoms): 1,926 to 4,438 s each on 16 vCPUs (AMD EPYC, Intel Xeon).", "r²SCAN+rVV10 force constants in VASP, 3 runs (100 atoms): 578 to 994 s each on 16 vCPUs (AMD EPYC, Intel Xeon).", "r²SCAN+rVV10 elastic constants in VASP, 6 runs (100 atoms): 1,130 to 1,704 s each on 16 vCPUs (AMD EPYC, Intel Xeon).", "HSE06 levels in VASP, 4 runs (100 atoms): 217 to 339 s each on 16 vCPUs (AMD EPYC, Intel Xeon).", "r²SCAN optical spectrum in VASP, 4 runs (100 atoms): 605 to 913 s each on 16 vCPUs (AMD EPYC, Intel Xeon).", "r²SCAN response to a field in VASP, with no result: 8,689 s on 16 vCPUs (Intel Xeon)."]}